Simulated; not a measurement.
{"formula": "KCoTiSe3", "space_group": "P2_1/m", "property": "Bader charges", "method": {"name": "r²SCAN, with Bader's analysis of the density", "program": "our DFT code", "known_error": "In our tests on over 100 crystals, our DFT code's and VASP's mean charges of an element differed by 0.01 e in the median, and by about 0.3 e at most, in perchlorates, where our DFT code's match a calculation with all the electrons."}, "notes": ["Sites are numbered by element in the order of the structure's list, and are given only where an element's atoms differ by 0.05 e or more.", "A Bader charge is not an oxidation state: in a salt it's usually smaller, and in an alloy it also counts how the atoms share the space.", "Our own script averages the atoms' charges, and gives any maximum of the density on a bond between two like atoms of a non-metal or metalloid to those atoms.", "The remaining notes are on the crystal's structure and ground state.", "r²SCAN's large moments can open a gap in a chalcogenide or pnictide of Fe, Co or Ni that is really a metal, as FeSe is, though a real gap may also be over twice as wide.", "r²SCAN can choose the wrong magnetic order, or give one to a crystal that really has none."], "caution": "The crystal's structure or ground state is in some doubt; see the notes after the results.", "structure": {"cell": {"a": 8.589, "b": 3.728, "c": 9.549, "beta": 113.27}, "sites": [["K", "2e", 0.2358, 0.25, 0.254], ["Co", "2e", 0.0789, 0.25, 0.607], ["Ti", "2e", 0.6923, 0.25, 0.1648], ["Se", "2e", 0.1144, 0.25, 0.8654], ["Se", "2e", 0.5313, 0.25, 0.8628], ["Se", "2e", 0.7717, 0.25, 0.4497]], "relaxed_in": "r²SCAN", "starting_structure": "a calculated one from the Alexandria database"}, "values": {"mean_charges_e": {"K": 0.82, "Co": 0.48, "Ti": 1.69, "Se": -1.0}, "charges_of_unlike_sites_e": {"Se1": -1.02, "Se2": -1.05, "Se3": -0.92}, "mean_basin_volumes_Å3": {"K": 21.4, "Co": 13.2, "Ti": 9.9, "Se": 31.5}}, "ground_state": {"method": "r²SCAN", "program": "our DFT code", "energy_above_hull_meV_per_atom": 0, "magnetic_order": "antiferromagnetic"}, "notes_on_the_results": {"notes": ["The remaining notes are on the crystal's structure and ground state.", "Against the structure on which the magnetic orders were first compared, the lowest one's relaxation strains the crystal by up to 1.1% and shifts atoms by up to 0.12 Å."]}, "run_times": {"this_property": ["Our DFT code, r²SCAN single point with Bader charges (12 atoms, 144 k-points, spin-polarised): 1.7 min on 16 vCPUs (Intel Xeon)."]}}